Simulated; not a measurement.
{"property": "capture of carriers at a defect's level", "host": "α-Al₂O₃", "formula": "Al2O3", "space_group": "R-3c", "defect": "Cl on a site of O next to an interstitial O", "symbol": "Cl_O–O_i", "level": "(0/-1)", "method": "Every value is calculated by DFT, and not measured, in our plane-wave PAW DFT code. Each is under its method's name: the screened hybrid HSE06; DD-r²SCAN, which is r²SCAN with a share of 1/ε∞ = 0.322 of unscreened exact exchange; the middle-range hybrid HISS; or plain r²SCAN, whose gap is too narrow. The cell has 190 sites, on r²SCAN's lattice, with one mean-value k-point and smooth cutoffs centred on 510 eV (HSE06 and HISS) and 540 eV (DD-r²SCAN and r²SCAN). Each charge's start came from a search of many sites, shapes and spins in r²SCAN and HSE06, on an earlier build. HSE06 relaxed those starts. To find two states that a downhill path joins, one charge's structure is then given the other charge and relaxed. Each method relaxed both states at those spins, and followed each along the line through the minima, with closed shells kept unpolarised. Lower electronic states were searched for at both minima's structures, and not at the other points. The points take a looser SCF tolerance than the default, which moved a test's energy by under 0.2 meV. Where the carrier leaves its orbital on the defect, the difference of the two curves is extended as a straight line. Levels have Kumagai and Oba's correction (Phys. Rev. B 89, 195205), and count from that method's own band edges. The ions beyond the cell are added, as a second vibration that a point charge displaces, to the relaxation energies, Huang–Rhys factors, light, barriers and cross-sections. Cross-sections follow Alkauskas, Yan and Van de Walle (Phys. Rev. B 90, 075202), on each method's anharmonic curves. All take HSE06's electron–phonon coupling with the bands within 26 meV of the edge, uncorrected for the cell's charge, and a point charge's Sommerfeld factor at HSE06's harmonic mean mass. That analysis is by our own code. There is no spin–orbit coupling, dispersion term, vibrational entropy or narrowing of the gap by vibrations.", "lab_check": {"result": "This kind missed most of the marks that were set before it was compared with measurements. Only its levels passed. The figures are HSE06's, mostly for Si, Ge and GaN, and no gate oxide or silicon nitride was checked.", "levels": "Passed in HSE06 and DD-r²SCAN, and missed in the other two. 55 of 57 were found, and missed by 0.13 eV on average (10% of the gap), and by up to 0.67. DD-r²SCAN's missed by 0.13, HISS's by 0.18 and r²SCAN's by 0.28. Differences within a host missed by 0.14 eV, which is 90% of their mean size, though those over 0.2 eV had the right sign in 93% of pairs. The only three in oxides (Ga₂O₃ and ZnO) were all about 0.4 eV too shallow (34 to 71% of their depth). HSE06's gaps of GaN and AlN are 8% too narrow, and the other hybrids' 5 to 16% too wide. Oxides' gaps may be further off.", "relaxation_energies": "Missed. 20 were too large by 0.17 eV on average (53% of the measured mean), as an offset and not a factor, and the other hybrids' were larger still. In GaN about 0.07 eV of that comes from how the measured ones are defined. Changes within a host were good to 28%, and those over 0.1 eV had the right sign in 96% of pairs. Ten phonon energies were 37% too low, largely as they leave out the ions beyond the cell.", "light": "Missed. All 16 energies were too low, by 0.45 eV on average (17%; DD-r²SCAN's missed by 12% and HISS's by 11%) and by up to 1.3 in ZnO, though changes over 0.2 eV within a host all had the right sign. Ten widths in GaN were within 11% on average, but their order was unreliable.", "cross_sections": "Missed badly. 30 of 44 got a value. The 16 that release under three times their relaxation energy were off by a median factor of 10, and by up to 10⁵. The other 14 were off by a median factor of about 6,000, and by up to 10¹⁰ or more, nearly all too low, as were all 7 at attractive centres.", "barriers": "Missed. The cross-sections' own had a value for only 11, which missed by 0.02 eV on average, or as much as their size. Of the 16 classical barriers on the curves, 8 were under 0.1 eV, and the rest were 0.12 to 2.3 eV. So a high barrier or a small cross-section here doesn't show that the real capture is slow."}, "known_error": "A random sample, of 69 levels of 25 defects, was repeated in HSE06 in a cell about twice as large, at one k-point. In gaps over 2 eV the levels moved by 0.3% of the gap on average, the relaxation energies by 1.5% of their mean and the barriers by 5% of theirs. In narrower gaps those were 1.3%, 7% and 27%, the last mostly in a few cases. Cross-sections typically moved under twofold, but at worst by over 10⁵ (in Ge). By the later, fuller set of those repeats, about one in nine distances between the minima, and one in seven Huang–Rhys factors, moved by 10% or more. Searching 26 crossings in all coordinates changed their barriers by about 20% of their mean, and lowered 5 by over 0.1 eV. In a small cell, VASP's HSE06 repeated 172 sums of the two relaxation energies to 0.3% of their mean in the wider gaps, and to 0.5% in the narrower. In one more it ended in another electronic state, and was 55% higher. A barrier that rests on an extended curve is rough. Searching 61 defects again, with three times the random moves, found a lower state at 7 of their 183 stable charges (4%).", "definitions": "Q is the mass-weighted distance along the straight line from the higher charge's minimum (x = 0) to the lower's (x = 1). A charge's relaxation energy is its energy at the other's structure above its own minimum. Its phonon energy is from the cell's curvature along Q about that minimum, and its Huang–Rhys factor counts the phonons in its relaxation. A barrier on the curves is the least classical energy at which the two states meet, with the carrier at its band's edge. Tunnelling or a crossing off the line can make a real activation energy far lower, and a repulsive centre's field adds to it. Marcus's is (released − λ)²/4λ, for the mean relaxation energy λ, where the two are within twofold. A capture is inverted if it releases more than the final charge's relaxation energy. Light's energies are vertical ones, between the level and that band's edge. They're given where they lie in the gap and both charges keep the carrier on the defect, and don't show that it glows. A width is at half height, for a Gaussian. It takes one vibration along the line for all those in the cell, and so is narrower than they would give wherever soft and stiff ones both take part. A cross-section is for direct capture by many phonons alone, into one final structure, and is the coefficient over √(3kT/m), with the density-of-states mass. It leaves out capture through excited or hydrogen-like states, other vibrations, Auger capture and light, so a real one can be far larger. The carrier is taken to be in its band, though many oxides trap holes by themselves. A host's atom between the sites, with an empty site beside it, has sometimes just swung aside by about 1 Å, with its bonds whole. A small v is a vacancy.", "notes_with_values_in_HSE06_unless_they_name_another_method": ["Some of these results are doubtful; see the notes after them."], "band_gap_eV": {"HSE06": 8.11, "DD-r²SCAN": 10.15, "HISS": 9.45, "r²SCAN": 7.15}, "level_above_valence_band_eV": {"HSE06": 3.54, "DD-r²SCAN": 4.57, "HISS": 4.03, "r²SCAN": 2.84}, "distance_between_the_minima_u½Å": {"HSE06": 3.13, "DD-r²SCAN": 3.19, "HISS": 3.15, "r²SCAN": 3.09}, "longest_move_of_an_atom_Å": {"HSE06": 0.33, "DD-r²SCAN": 0.35, "HISS": 0.34, "r²SCAN": 0.32}, "part_of_each_relaxation_energy_from_ions_beyond_the_cell_eV": 0.39, "states": [{"charge": 0, "net_spin_μB": 1, "structure_in_HSE06": "One Cl lies on a 4-fold site of O, with 4 Al at 2.16 to 2.31 Å and 8 O at 2.63 to 2.79 Å. One O lies 0.96 Å from a 4-fold site of O, with 3 Al at 1.81 to 1.99 Å and 3 O at 1.86 to 2.32 Å. Those two atoms are 2.63 Å apart. Of the host's other atoms, these have drawn apart: Al–O from 1.97 to 2.92 Å. Only an atom's twelve nearest neighbours are counted, and others may be as near as the last.", "relaxation_energy_eV": {"HSE06": 2.53, "DD-r²SCAN": 2.56, "HISS": 2.55, "r²SCAN": 2.22}, "phonon_energy_meV": {"HSE06": 49, "DD-r²SCAN": 48, "HISS": 48, "r²SCAN": 48}, "Huang_Rhys_factor": {"HSE06": 47.0, "DD-r²SCAN": 49.0, "HISS": 48.0, "r²SCAN": 41.0}}, {"charge": -1, "net_spin_μB": 0, "structure_in_HSE06": "One O lies between the sites, with 4 Al at 1.84 to 2.00 Å and 3 O at 2.18 to 2.27 Å. One O lies between the sites, with 4 Al at 1.80 to 2.13 Å and 3 O at 2.18 to 2.28 Å. One Cl lies on a 4-fold site of O, with 4 Al at 2.17 to 2.31 Å and 8 O at 2.62 to 2.79 Å. A 4-fold site of O is empty, 1.14 Å from the O, 1.11 Å from the O and 2.55 Å from the Cl. Only an atom's twelve nearest neighbours are counted, and others may be as near as the last.", "relaxation_energy_eV": {"HSE06": 2.8, "DD-r²SCAN": 3.01, "HISS": 3.01, "r²SCAN": 2.69}, "phonon_energy_meV": {"HSE06": 48, "DD-r²SCAN": 56, "HISS": 56, "r²SCAN": 47}, "Huang_Rhys_factor": {"HSE06": 54.0, "DD-r²SCAN": 50.0, "HISS": 50.0, "r²SCAN": 52.0}}], "electron_capture": {"reaction": "Cl_O–O_i(0) + e⁻ → Cl_O–O_i(-1)", "centre": "neutral", "energy_released_eV": {"HSE06": 4.58, "DD-r²SCAN": 5.58, "HISS": 5.41, "r²SCAN": 4.31}, "Marcus's_barrier_eV": {"HSE06": 0.34, "DD-r²SCAN": 0.7, "HISS": 0.62, "r²SCAN": 0.35}, "emitted_light_eV": {"HSE06": 1.78, "DD-r²SCAN": 2.57, "HISS": 2.41, "r²SCAN": 1.62}, "its_width_at_0_K_eV": {"HSE06": 0.91, "DD-r²SCAN": 0.91, "HISS": 0.92, "r²SCAN": 0.89}, "absorbed_light_that_frees_the_carrier_eV": {"HSE06": 7.11, "DD-r²SCAN": 8.14, "HISS": 7.96, "r²SCAN": 6.53}, "direct_multiphonon_cross_section_at_300_K_cm²": {"HSE06": 9.6e-20, "DD-r²SCAN": 6.9e-23, "HISS": 4.6e-22, "r²SCAN": 2.3e-19}, "its_range_among_the_hybrids_in_decades": 3.1, "in_HSE06": {"coupling_eV_per_u½Å": 0.0041, "coupling_taken_at": "Cl_O–O_i(-1)", "Sommerfeld_factor_at_300_K": 1.0, "coefficient_at_300_K_cm³_per_s": 1.8e-12, "cross_section_cm²": {"150 K": 4.8e-20, "450 K": 2.5e-19}, "its_activation_energy_near_300_K_eV": 0.05}}, "hole_capture": {"reaction": "Cl_O–O_i(-1) + h⁺ → Cl_O–O_i(0)", "centre": "attractive", "energy_released_eV": {"HSE06": 3.54, "DD-r²SCAN": 4.57, "HISS": 4.03, "r²SCAN": 2.84}, "barrier_rests_on_an_extended_curve_in": "HSE06, DD-r²SCAN, HISS and r²SCAN", "barrier_on_the_curves_eV": {"HSE06": "0.1 to 0.2, by where the extension begins", "DD-r²SCAN": "0.6 to 1.4, by where the extension begins", "HISS": "0.3 to 0.7, by where the extension begins", "r²SCAN": 0.03}, "Marcus's_barrier_eV": {"HSE06": 0.07, "DD-r²SCAN": 0.29, "HISS": 0.14, "r²SCAN": 0.02}, "emitted_light_eV": {"HSE06": 1.01, "DD-r²SCAN": 2.01, "HISS": 1.48, "r²SCAN": 0.62}, "its_width_at_0_K_eV": {"HSE06": 0.69, "DD-r²SCAN": 0.72, "HISS": 0.72}, "absorbed_light_that_frees_the_carrier_eV": {"HSE06": 6.33, "DD-r²SCAN": 7.58, "HISS": 7.04, "r²SCAN": 5.53}, "doubts_on_the_cross_section": "An attractive centre often captures much faster through its hydrogen-like states.", "direct_multiphonon_cross_section_at_300_K_cm²": {"r²SCAN": 7.5e-17}, "in_HSE06": {"coupling_eV_per_u½Å": 0.0007, "coupling_taken_at": "Cl_O–O_i(0)", "Sommerfeld_factor_at_300_K": 15.0}}, "agreement_between_methods": {"the_level_lies": {"in the gap's lower half": "HSE06, DD-r²SCAN, HISS and r²SCAN"}, "the_electron's_capture_is": {"inverted": "HSE06, DD-r²SCAN, HISS and r²SCAN"}, "the_hole's_capture_is": {"inverted": "HSE06, DD-r²SCAN, HISS and r²SCAN"}, "range_of_λ_among_the_hybrids_as_percent_of_its_mean": 4}, "atoms_in_HSE06": {"orbital_that_takes_the_carrier": "By Löwdin's projections at x = 0.5 and one k-point, which can make like atoms differ, it has 40% on O2 (mostly p) and 40% on O1 (mostly p), and 1% on the half of the atoms that is furthest from the defect.", "bonds_and_near_distances_that_change_most_Å_from_0_to_-1": ["Al8–O2 2.545 → 1.996", "Al7–O1 2.522 → 2.132", "O1–O2 1.86 → 2.18", "Al8–O9 2.008 → 2.307", "Al8–O8 1.970 → 2.257", "Al7–O7 2.030 → 2.238", "Al3–O6 2.068 → 2.255"], "columns": "atom | place at x = 0, in Å from the defect's middle | move to x = 1, in Å | moments at x = 0 and 1, in μB | Bader charges likewise", "nearest_atoms": ["O1 | -1.18 0.42 -0.40 | -0.09 0.02 -0.16 | 0.43 0.00 | -1.32 -1.70", "Cl1 | 1.18 -0.42 0.40 | -0.03 0.01 -0.01 | 0.00 0.00 | -0.93 -0.94", "Al1 | 0.34 0.90 -1.26 | -0.03 -0.02 -0.04 | 0.01 0.00 | 2.57 2.57", "O2 | -1.21 1.44 1.16 | -0.10 0.01 0.21 | 0.45 0.00 | -1.31 -1.71", "Al2 | -1.88 -0.39 1.15 | 0.04 0.05 -0.11 | 0.01 0.00 | 2.60 2.59", "Al3 | -1.90 2.27 -0.36 | 0.05 -0.07 0.13 | 0.01 0.00 | 2.60 2.59", "Al4 | 3.09 -0.47 1.40 | -0.01 0.01 0.00 | 0.00 0.00 | 2.57 2.57", "Al5 | 0.35 -2.11 -0.65 | 0.03 -0.01 -0.03 | 0.00 0.00 | 2.57 2.57", "O3 | -0.21 -0.71 -2.00 | 0.08 -0.06 -0.01 | 0.04 0.00 | -1.70 -1.72", "Al6 | 0.42 1.12 1.94 | -0.02 0.01 0.01 | 0.01 0.00 | 2.58 2.57", "O4 | -2.79 1.08 -1.94 | -0.11 0.04 -0.07 | 0.01 0.00 | -1.71 -1.71", "Al7 | -1.97 -0.44 -2.63 | 0.04 0.09 0.21 | 0.01 0.00 | 2.59 2.59", "O5 | -2.79 0.80 2.73 | -0.14 -0.07 0.07 | 0.01 0.00 | -1.71 -1.71", "O6 | -2.67 3.58 -1.77 | -0.01 0.03 -0.02 | 0.00 0.00 | -1.72 -1.72", "O7 | -1.23 -1.74 -4.01 | 0.02 -0.02 -0.01 | 0.00 0.00 | -1.72 -1.72", "Al8 | -1.96 2.31 3.43 | 0.07 -0.12 -0.29 | 0.01 0.00 | 2.59 2.59", "O8 | -3.40 2.33 4.77 | -0.02 -0.01 0.02 | 0.00 0.00 | -1.73 -1.72", "O9 | -1.22 3.59 4.78 | 0.03 0.03 0.02 | 0.00 0.00 | -1.72 -1.72"]}, "curves_in_HSE06": {"columns": "x | Q in u½Å | the cell's energy in eV above its own minimum, of Cl_O–O_i(0) | of Cl_O–O_i(-1). Brackets mark a point that the curve leaves out, as one charge's electrons are changing their state there or before it, and a dash one that wasn't obtained.", "points": ["-0.87 | -2.72 | 2.619 | (8.488)", "-0.66 | -2.05 | 1.418 | (6.859)", "-0.44 | -1.39 | 0.618 | 5.210", "-0.23 | -0.73 | 0.162 | 3.720", "0.00 | 0.00 | 0.000 | 2.402", "0.25 | 0.78 | 0.167 | 1.342", "0.50 | 1.57 | 0.627 | 0.603", "0.75 | 2.35 | 1.319 | 0.156", "1.00 | 3.13 | 2.135 | 0.000", "1.24 | 3.88 | (2.773) | 0.167", "1.45 | 4.53 | – | 0.641", "1.64 | 5.12 | – | 1.454", "1.81 | 5.66 | – | 2.668"]}, "host_crystal": {"primitive_cell_Å": ["-4.7596 0.0000 0.0000", "2.3798 -4.1219 0.0000", "-2.3798 1.3740 4.3321"], "supercell_matrix": [[-2, -3, -1], [0, 2, -1], [3, 0, -1]], "nearest_image_Å": 12.7, "means_over_directions_in_r²SCAN": {"optical_permittivity": 3.1, "static_permittivity": 10.1, "mean_longitudinal_optical_phonon_meV": 108}, "masses_of_one_band_and_valley_in_HSE06": {"electron": {"density_of_states": 0.38, "harmonic_mean": 0.38}, "hole": {"density_of_states": 2.1, "harmonic_mean": 0.9}}}, "notes_on_the_results": {"notes_with_values_in_HSE06_unless_they_name_another_method": ["Cl_O–O_i(0) is never the lowest charge (a negative U), by at least 0.39 eV: +1 and -1 are equal at 3.83 eV from the valence band's edge.", "This Cl_O–O_i(-1) lies 0.09 eV above the lowest that was found at that charge, and so is metastable. The level between the two charges' lowest states is at 3.44 eV from the valence band's edge.", "In DD-r²SCAN and HISS the range of the hole's barrier includes an extension from a point at which two orbitals seem to mix, which tends to be too high.", "In r²SCAN the carrier changes its orbital on the defect between the minima. The curves keep to one orbital, so barriers beyond that change are less sure."]}, "run_times": ["HSE06 relaxation and search for lower electronic states in our DFT code, 4 runs (191 atoms): 18 to 27 s each on one H100.", "HSE06 in our DFT code: both charges' relaxations, the points of both curves, and the searches for lower electronic states (191 atoms): 145 s on one H100.", "HSE06 relaxation of the perfect supercell, and band edges in the primitive cell, in our DFT code (190 atoms): 22 s on one H200.", "HSE06 electron–phonon couplings with the band edges in our DFT code (191 atoms): 105 s on one H100.", "DD-r²SCAN in our DFT code: both charges' relaxations, the points of both curves, and the searches for lower electronic states (191 atoms): 257 s on one H100.", "DD-r²SCAN relaxation of the perfect supercell, and band edges in the primitive cell, in our DFT code (190 atoms): 14 s on one H200.", "HISS in our DFT code: both charges' relaxations, the points of both curves, and the searches for lower electronic states (191 atoms): 202 s on one H100.", "HISS relaxation of the perfect supercell, and band edges in the primitive cell, in our DFT code (190 atoms): 28 s on one H200.", "r²SCAN in our DFT code: both charges' relaxations, the points of both curves, and the searches for lower electronic states (191 atoms): 595 s on 32 vCPUs (Intel Xeon 6975P-C).", "r²SCAN relaxation of the perfect supercell, and band edges in the primitive cell, in our DFT code (190 atoms): 12 s on 32 vCPUs (AMD EPYC)."]}